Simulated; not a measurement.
{"material": "amorphous Zr₂Al₂O₇", "defect": "As in place of Al", "method": "These results are calculated by density functional theory, in the hybrid HSE06 unless a key names another functional. The film is modelled by 6 periodic cells, with no surface, which were chosen from 8 for a low energy and a wide gap. First the learned potential PET-MAD-S 1.6 quenched them from the melt at about 60 K/ps, with springs to keep hot anions from pairing. r²SCAN then aged each by keeping whichever of over 100 local disturbances lowered it, and r²SCAN+rVV10 relaxed it to zero stress. Plain r²SCAN then relaxed its atoms once more. Each site is a random Al atom of a cell. The film only relaxes about the defect, and isn't melted or annealed with it, so an impurity that was there during growth may be bonded otherwise. Our plane-wave PAW DFT code relaxed each charge at fixed volume and spin, first in r²SCAN (500 eV) from distorted starts and from the neighbouring charges' structures, and then in HSE06 (450 eV) from the best of those, at Γ. Spin–orbit coupling and zero-point motion are left out. Charged cells have Kumagai and Oba's correction, and vertical levels that of Gake et al., both in our own code, with the film's dielectric constants from perturbation theory in r²SCAN, at Γ in one to three of its cells.", "known_error": "In our tests, mostly on vacancies, H and main-group guests in oxides and nitrides, a site's thermodynamic level in HSE06 moved by 0.05 eV in VASP at the same structures (root mean square), by 0.2 in a cell four times as large, and by 0.2 with 60% more starts, which moved a mean of six sites by 0.1. Most hardly moved, and a few by 1 eV or more. Those starts moved HSE06's vertical levels by 0.4 eV, and formation energies in both HSE06 and r²SCAN by 0.2, apart from two sites in Si₃N₄. Where we compared them, HSE06's gaps of such cells lay from about 1.5 eV under measured ones (SiO₂ and AlN) to about 1 over (Nb₂O₅), so whether a level near an edge is in a real film's gap isn't settled.", "check_against_measurements": "In HSE06, eleven vertical levels in amorphous oxides were 0.9 eV from measured absorption, photoemission and detrapping energies (root mean square), which misses our bar of 0.6, though an absorption also has the attraction that these leave out. The error in a change was 1.2 eV, against 2.1 for predicting none. HSE06's thermodynamic levels in two silicate glasses failed against redox potentials in melts: under 80% of pairs were in order, and changes were worse than predicting none. A melt compensates each charge and these cells don't, and the errors follow the defect's charge, by about 1 eV for each unit.", "definitions": "A level is the Fermi level at which two relaxed charges are equal in energy, whatever barrier lies between them. A vertical level keeps the atoms of its first charge, and has no attraction between electron and hole. Each method's edges are its own highest filled and lowest empty levels of the same cell with nothing added. They can be tail states, and they and the film's own traps can lie on the miscoordinated atoms that a fast quench leaves. U is the level at which a charge gains an electron less that at which it loses one. It is given only at sites where every carrier is on or beside the defect, and the spin on the As changes in both steps with no bond between anions made or broken, so its mean needn't be the difference of the mean levels. A carrier counts as spread if under about half of it lies in a sphere of 15 atoms' volume. So small a cell can't hold a shallow, hydrogen-like state. A state with no unpaired electron is spin-restricted. Each method has its own state of each charge, which is the lowest that it found, except that one with a spread carrier has to be 0.7 eV lower to count, and one with a carrier trapped elsewhere 0.5 eV. Charges that weren't tried can be lower, as the film itself can trap further carriers. A bond is any contact within 0.45 Å of the covalent radii's sum that no third atom bridges at over 80°. Formation energies have the Fermi level at the method's own valence edge, and exchange atoms with black As and fcc Al. They leave out what the glass itself gained, where undoing the defect shows a gain. If the As held all the change, its formal valence would be the charge plus 3. An atom's spin or share is that in its Voronoi cell.", "charges_tried": ["+2", "+1", "0", "−1"], "site": "4 of 6", "place_angstrom": [5.43, 6.5, 3.53], "bonds_of_the_Al_that_was_there_in_r2scan": "O at 1.76, O at 1.76, O at 1.80, O at 1.83 Å", "the_host_cells_atoms_by_number_of_bonds_in_r2scan": {"Al": {"4": 10, "5": 8, "6": 2}, "O": {"2": 2, "3": 54, "4": 13, "5": 1}, "Zr": {"5": 1, "6": 8, "7": 10, "8": 1}}, "structure_before_relaxing_made_from_the_r2scan_host": {"lattice_angstrom": [[10.825, 0.363, -0.146], [0.36, 10.8, 0.11], [-0.147, 0.114, 10.931]], "positions_angstrom": {"Al1": [8.62, 1.6, 8.9], "Al2": [7.58, 10.21, 0.3], "Al3": [9.9, 3.07, 6.56], "Al4": [7.28, 7.01, 9.49], "Al5": [2.55, 7.29, 1.94], "Al6": [4.23, 2.61, 1.33], "Al7": [7.4, 5.77, 1.21], "Al8": [0.47, 0.32, 7.69], "Al9": [0.63, 0.97, 4.49], "Al10": [3.41, 1.1, 4.15], "Al11": [4.3, 4.5, 7.26], "Al12": [2.96, 9.18, 3.81], "Al13": [6.0, 3.12, 3.83], "Al14": [-0.04, 1.85, 0.77], "Al15": [7.26, 8.46, 2.86], "Al16": [5.66, 9.37, 5.38], "Al17": [8.4, 4.58, 8.65], "Al18": [2.14, 2.72, 6.81], "Al19": [8.94, 8.15, 7.1], "O20": [10.21, 2.54, 4.97], "O21": [6.53, 9.32, 1.5], "O22": [3.67, 8.76, 9.24], "O23": [0.43, 10.71, 1.55], "O24": [4.21, 10.71, 0.08], "O25": [4.81, 0.51, 8.17], "O26": [4.79, 2.16, 4.75], "O27": [2.15, 1.82, 5.27], "O28": [8.53, 4.0, 7.0], "O29": [3.69, 6.69, 3.3], "O30": [4.61, 6.11, 6.29], "O31": [0.76, 6.1, 5.64], "O32": [2.18, 10.78, 3.63], "O33": [6.29, 4.76, 0.22], "O34": [-0.23, 4.74, 3.29], "O35": [3.4, 4.2, 1.33], "O36": [8.05, 9.9, 3.7], "O37": [4.32, 10.17, 4.61], "O38": [8.63, 4.89, 4.64], "O39": [10.26, 11.22, 3.91], "O40": [4.17, 5.38, 8.77], "O41": [3.5, 7.03, 0.4], "O42": [6.34, 9.62, 10.0], "O43": [1.32, 6.0, 1.52], "O44": [7.97, 8.26, 8.53], "O45": [9.11, 2.29, 1.45], "O46": [7.23, 1.41, 7.67], "O47": [8.36, 7.0, 5.92], "O48": [5.66, 8.69, 7.03], "O49": [9.15, 9.68, 1.04], "O50": [2.59, 8.17, 5.22], "O51": [3.8, 2.76, 7.63], "O52": [1.46, 5.86, 9.66], "O53": [1.82, 1.6, 0.18], "O54": [6.36, 6.85, 2.08], "O55": [3.65, 8.99, 2.11], "O56": [10.57, 7.65, 7.48], "O57": [10.7, 8.15, 10.39], "O58": [1.82, 1.35, 8.07], "O59": [0.53, 3.49, 7.22], "O60": [8.59, 10.71, 9.57], "O61": [8.31, 6.47, 10.85], "O62": [1.35, 8.34, 2.83], "O63": [5.57, 7.18, 9.95], "O64": [4.28, 2.88, 10.47], "O65": [8.04, 4.44, 2.07], "O66": [5.87, 3.84, 6.74], "O67": [10.41, 8.63, 4.76], "O68": [6.79, 1.08, 0.3], "O69": [8.05, 3.19, 9.64], "O70": [8.78, 9.86, 6.69], "O71": [3.44, 1.49, 2.39], "O72": [2.33, 7.25, 7.62], "O73": [7.53, 2.31, 4.31], "O74": [1.0, 10.54, 6.13], "O75": [5.95, 4.93, 4.22], "O76": [0.12, 3.72, 0.63], "O77": [2.59, 4.58, 6.71], "O78": [10.08, 1.5, 10.01], "O79": [9.78, 1.59, 7.48], "O80": [2.48, 4.45, 4.0], "O81": [8.9, 7.62, 2.83], "O82": [6.11, 8.03, 4.27], "O83": [0.55, 2.24, 2.78], "O84": [1.88, 9.37, 0.04], "O85": [9.94, 5.39, 8.88], "O86": [7.17, 5.76, 8.25], "O87": [0.75, 9.53, 8.53], "O88": [5.77, 2.88, 2.13], "O89": [6.55, 10.82, 5.9], "Zr90": [4.49, 7.41, 8.03], "Zr91": [0.79, 5.48, 7.75], "Zr92": [1.76, 7.99, 9.61], "Zr93": [8.18, 0.37, 4.97], "Zr94": [7.35, 2.85, 0.66], "Zr95": [2.52, 10.81, 1.46], "Zr96": [4.41, 5.19, -0.19], "Zr97": [9.41, 3.4, 3.21], "Zr98": [10.46, 10.26, 10.58], "Zr99": [5.48, 1.82, 6.74], "Zr100": [9.79, 6.57, 4.32], "Zr101": [1.53, 4.06, 2.33], "Zr102": [7.21, 5.27, 6.0], "Zr103": [2.76, 5.99, 5.14], "Zr104": [10.26, 9.55, 2.82], "Zr105": [10.56, 6.12, 10.76], "Zr106": [4.77, 8.91, 11.19], "Zr107": [3.39, 1.39, 9.45], "Zr108": [0.95, 8.51, 6.37], "Zr109": [7.04, 10.16, 8.16], "As110": [5.43, 6.5, 3.53]}}, "gap_in_hse06_ev": 5.17, "gap_in_r2scan_ev": 4.0, "levels": [{"charges": "+2/+1", "above_valence_edge_in_hse06_ev": 2.57, "below_conduction_edge_in_hse06_ev": 2.61, "above_valence_edge_in_r2scan_ev": 1.69}, {"charges": "+1/0", "above_valence_edge_in_hse06_ev": 1.47, "below_conduction_edge_in_hse06_ev": 3.7, "above_valence_edge_in_r2scan_ev": 0.64}, {"charges": "0/−1", "above_valence_edge_in_hse06_ev": 4.31, "below_conduction_edge_in_hse06_ev": 0.86, "above_valence_edge_in_r2scan_ev": 3.47}, {"charges": "+2/0", "above_valence_edge_in_hse06_ev": 2.02, "below_conduction_edge_in_hse06_ev": 3.15, "above_valence_edge_in_r2scan_ev": 1.17}], "vertical_levels": [{"from_charge": "+2", "to_charge": "+1", "above_valence_edge_in_hse06_ev": 4.81, "below_conduction_edge_in_hse06_ev": 0.36}, {"from_charge": "+1", "to_charge": "+2", "above_valence_edge_in_hse06_ev": 0.33, "below_conduction_edge_in_hse06_ev": 4.84}, {"from_charge": "+1", "to_charge": "0", "above_valence_edge_in_hse06_ev": 3.63, "below_conduction_edge_in_hse06_ev": 1.54}, {"from_charge": "0", "to_charge": "+1", "above_valence_edge_in_hse06_ev": 0.03, "below_conduction_edge_in_hse06_ev": 5.14}, {"from_charge": "−1", "to_charge": "0", "above_valence_edge_in_hse06_ev": 1.91, "below_conduction_edge_in_hse06_ev": 3.26}], "u_by_charge_in_hse06_ev": {"+1": -1.1, "0": 2.84}, "gained_by_the_glass_itself_in_r2scan_ev": 0.07, "states_in_hse06": [{"charge": "+2", "unpaired_electrons": 0, "lowest_of_the_charges_tried_at_fermi_levels": "below 2.02 eV", "formation_energy_in_r2scan_ev": 3.15, "correction_included_in_hse06_ev": 0.56, "bonds_of_the_added_As": "O at 1.63, O at 1.67, O at 1.71, O at 1.77 Å", "unpaired_electrons_tried_in_either_method": [0], "starts": {"HSE06": 1, "r²SCAN": 19}, "largest_force_ev_per_angstrom": 0.031, "relaxed_positions_of_atoms_that_moved_over_0.15_angstrom": {"Al5": [2.25, 7.73, 1.48], "Al7": [7.6, 5.85, 1.44], "Al9": [0.72, 0.91, 4.72], "Al14": [0.04, 2.0, 0.62], "Al15": [7.41, 8.61, 2.86], "O20": [10.46, 2.69, 4.9], "O21": [6.54, 9.14, 1.47], "O29": [3.87, 6.74, 3.57], "O33": [6.5, 4.79, 0.18], "O34": [-0.28, 4.85, 3.15], "O38": [8.77, 4.8, 4.78], "O39": [10.28, 11.36, 4.04], "O43": [1.24, 6.21, 1.39], "O45": [9.22, 2.38, 1.35], "O52": [1.38, 5.97, 9.56], "O54": [5.94, 6.49, 1.93], "O57": [10.58, 8.23, 10.25], "O62": [1.32, 8.5, 2.81], "O65": [8.01, 4.35, 2.21], "O67": [10.35, 8.58, 4.55], "O68": [6.82, 1.06, 0.57], "O73": [7.55, 2.26, 4.45], "O75": [6.06, 5.07, 4.27], "O76": [0.21, 3.85, 0.45], "O78": [10.15, 1.51, 9.88], "O79": [9.74, 1.57, 7.32], "O80": [2.41, 4.61, 3.94], "O81": [8.38, 7.12, 2.73], "O83": [0.66, 2.45, 2.51], "O84": [1.85, 9.07, 0.24], "O87": [0.66, 9.69, 8.74], "Zr92": [1.63, 8.03, 9.43], "Zr96": [4.6, 5.27, -0.1], "Zr97": [9.58, 3.4, 3.14], "Zr101": [1.55, 4.29, 2.19], "Zr102": [7.32, 5.21, 6.14], "Zr104": [10.35, 9.85, 2.79], "Zr105": [10.51, 6.23, 10.67], "Zr108": [0.83, 8.45, 6.21]}}, {"charge": "+1", "unpaired_electrons": 1, "carriers": "on or beside the defect", "formation_energy_in_r2scan_ev": 4.83, "correction_included_in_hse06_ev": 0.16, "bonds_of_the_added_As": "O at 1.67, O at 1.72, O at 1.88, O at 2.00 Å", "atoms_with_most_spin": [{"atom": "As110", "spin": 0.36}, {"atom": "O82", "spin": 0.21, "from_the_added_atom_angstrom": 2.0, "bonds": "Al at 1.78, Al at 1.79, As at 2.00 Å"}, {"atom": "O75", "spin": 0.2, "from_the_added_atom_angstrom": 1.9, "bonds": "Al at 1.82, As at 1.88, Zr at 2.21 Å"}], "other_minima": [{"uncorrected_energy_over_this_in_hse06_ev": 0.33, "unpaired_electrons": 1}], "unpaired_electrons_tried_in_either_method": [1], "starts": {"HSE06": 2, "r²SCAN": 20}, "largest_force_ev_per_angstrom": 0.009, "relaxed_positions_of_atoms_that_moved_over_0.15_angstrom": {"Al5": [2.25, 7.74, 1.49], "Al7": [7.58, 5.88, 1.46], "Al9": [0.7, 0.92, 4.7], "Al13": [6.06, 2.95, 3.82], "Al14": [0.05, 1.99, 0.62], "Al15": [7.37, 8.66, 2.87], "O20": [10.43, 2.7, 4.9], "O21": [6.59, 9.15, 1.41], "O29": [3.97, 6.66, 3.64], "O33": [6.49, 4.79, 0.16], "O34": [-0.29, 4.86, 3.13], "O36": [8.26, 9.96, 3.61], "O39": [10.3, 11.38, 4.01], "O43": [1.25, 6.21, 1.37], "O45": [9.23, 2.37, 1.35], "O50": [2.48, 8.12, 5.11], "O52": [1.38, 5.96, 9.54], "O54": [5.95, 6.44, 2.0], "O57": [10.6, 8.22, 10.22], "O62": [1.32, 8.5, 2.81], "O67": [10.33, 8.59, 4.54], "O68": [6.89, 1.05, 0.46], "O75": [5.97, 4.7, 4.32], "O76": [0.21, 3.85, 0.44], "O79": [9.73, 1.57, 7.33], "O80": [2.37, 4.6, 3.95], "O81": [8.37, 7.17, 2.74], "O82": [6.15, 8.31, 4.13], "O83": [0.65, 2.46, 2.51], "O84": [1.86, 9.07, 0.24], "O87": [0.7, 9.68, 8.72], "Zr92": [1.66, 8.01, 9.42], "Zr96": [4.61, 5.3, -0.05], "Zr97": [9.56, 3.41, 3.13], "Zr101": [1.54, 4.29, 2.2], "Zr104": [10.35, 9.86, 2.76], "Zr105": [10.5, 6.22, 10.66], "Zr108": [0.83, 8.43, 6.19], "As110": [5.62, 6.43, 3.69]}}, {"charge": "0", "unpaired_electrons": 0, "carriers": "on or beside the defect", "lowest_of_the_charges_tried_at_fermi_levels": "above 2.02 eV and below 4.31 eV", "formation_energy_in_r2scan_ev": 5.48, "bonds_of_the_added_As": "O at 1.72, O at 1.80, O at 1.84, Zr at 3.06 Å", "other_minima": [{"uncorrected_energy_over_this_in_hse06_ev": 0.19, "unpaired_electrons": 0}], "unpaired_electrons_tried_in_either_method": [0, 2], "starts": {"HSE06": 3, "r²SCAN": 36}, "largest_force_ev_per_angstrom": 0.01, "relaxed_positions_of_atoms_that_moved_over_0.15_angstrom": {"Al2": [7.46, 10.23, 0.52], "Al5": [2.17, 7.65, 1.49], "Al7": [7.91, 6.12, 1.64], "Al12": [3.18, 9.18, 3.84], "Al13": [6.06, 2.93, 3.83], "Al15": [7.15, 8.42, 3.06], "Al16": [5.74, 9.36, 5.55], "O20": [10.33, 2.63, 4.92], "O21": [6.42, 9.26, 1.65], "O22": [3.54, 8.63, 9.34], "O24": [4.1, 10.59, 0.08], "O29": [4.21, 6.85, 3.76], "O30": [4.73, 6.08, 6.42], "O35": [3.26, 3.99, 1.21], "O36": [8.15, 9.92, 3.58], "O41": [3.66, 6.94, 0.64], "O43": [1.25, 6.06, 1.31], "O47": [8.6, 6.86, 6.11], "O48": [5.62, 8.75, 7.21], "O50": [2.49, 8.14, 5.04], "O52": [1.42, 5.94, 9.5], "O54": [6.39, 6.79, 2.27], "O56": [10.72, 7.83, 7.53], "O57": [10.58, 8.17, 10.23], "O62": [1.04, 8.26, 2.71], "O64": [4.32, 2.7, 10.49], "O67": [10.28, 8.62, 4.68], "O71": [3.5, 1.33, 2.4], "O72": [2.39, 7.31, 7.45], "O75": [5.91, 4.73, 4.19], "O80": [2.57, 4.74, 3.83], "O81": [8.73, 7.38, 2.73], "O82": [6.49, 8.14, 4.63], "O83": [0.61, 2.33, 2.62], "O84": [1.84, 8.98, 0.24], "O85": [9.91, 5.46, 8.72], "O87": [0.7, 9.77, 8.76], "Zr92": [1.58, 8.04, 9.35], "Zr101": [1.48, 4.2, 2.24], "Zr103": [2.92, 6.08, 5.18], "Zr105": [10.54, 6.14, 10.6], "Zr108": [0.88, 8.49, 6.15], "As110": [5.09, 5.69, 2.85]}}, {"charge": "−1", "unpaired_electrons": 1, "carriers": "on or beside the defect", "lowest_of_the_charges_tried_at_fermi_levels": "above 4.31 eV", "formation_energy_in_r2scan_ev": 8.95, "correction_included_in_hse06_ev": 0.0, "bonds_of_the_added_As": "O at 1.81, O at 1.83, Zr at 3.12 Å", "atoms_with_most_spin": [{"atom": "As110", "spin": 0.58}], "other_minima": [{"uncorrected_energy_over_this_in_hse06_ev": 0.1, "unpaired_electrons": 1}], "unpaired_electrons_tried_in_either_method": [1], "starts": {"HSE06": 2, "r²SCAN": 29}, "largest_force_ev_per_angstrom": 0.031, "relaxed_positions_of_atoms_that_moved_over_0.15_angstrom": {"Al3": [9.79, 3.24, 6.27], "Al5": [2.35, 7.61, 1.62], "Al7": [7.6, 5.91, 1.54], "Al8": [0.36, 0.41, 7.76], "Al9": [0.76, 0.8, 4.7], "Al13": [6.19, 2.88, 3.84], "Al14": [0.06, 1.98, 0.59], "Al15": [7.13, 8.37, 2.97], "O20": [10.5, 2.54, 4.84], "O26": [4.89, 2.04, 4.75], "O28": [8.39, 3.84, 7.11], "O29": [3.44, 7.04, 3.17], "O33": [6.42, 4.84, 0.34], "O35": [3.34, 4.11, 1.18], "O36": [8.24, 9.78, 3.55], "O38": [9.05, 4.61, 4.95], "O43": [1.22, 6.18, 1.36], "O45": [9.24, 2.36, 1.33], "O47": [8.42, 6.86, 5.94], "O52": [1.38, 5.94, 9.54], "O54": [6.14, 6.84, 2.13], "O55": [3.72, 9.18, 2.04], "O57": [10.58, 8.21, 10.2], "O62": [1.35, 8.51, 2.82], "O64": [4.41, 2.78, 10.49], "O65": [8.09, 4.37, 2.2], "O66": [5.81, 3.81, 6.93], "O67": [10.37, 8.51, 4.56], "O68": [6.93, 1.08, 0.5], "O73": [7.73, 2.06, 4.22], "O75": [6.37, 4.51, 4.43], "O76": [0.21, 3.83, 0.42], "O78": [10.17, 1.54, 9.84], "O79": [9.69, 1.66, 7.27], "O80": [2.57, 4.64, 3.85], "O81": [8.52, 7.13, 2.77], "O82": [6.22, 8.19, 4.42], "O83": [0.68, 2.41, 2.46], "O84": [1.87, 9.0, 0.29], "O87": [0.72, 9.69, 8.73], "Zr92": [1.67, 8.01, 9.47], "Zr93": [8.18, 0.17, 4.93], "Zr96": [4.55, 5.24, -0.1], "Zr97": [9.6, 3.32, 3.14], "Zr101": [1.53, 4.25, 2.18], "Zr104": [10.32, 9.7, 2.73], "Zr105": [10.49, 6.21, 10.64], "Zr108": [0.87, 8.43, 6.2], "As110": [4.84, 5.89, 2.94]}}]}